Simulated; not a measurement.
{"series": "ZrO2 with 1 X on cation sites and 1 anion vacancy, in a cell of 32 formula units, as a (111) film at -3% strain", "what_changes": "the element X", "about": "These values are gathered from the members' own records, and the series may have further members that aren't given here. A pair of members is compared in the methods that have both. The methods disagree on it if two put it in opposite orders, each by more than any stated margin, and it's otherwise too close to tell if one is within that margin. Signs are counted likewise. A percentage is null where the mean size is within the margin. Agreement between methods doesn't show that they're right.", "quantities": [{"quantity": "the tetragonal (P4₂/nmc) phase's energy over that of the polar phase in the film's named orientation, in meV per formula unit"}, {"quantity": "the best-oriented polar phase's energy over that of the polar phase in the film's named orientation, in meV per formula unit"}, {"quantity": "the polar phase's gap, in eV", "methods_and_checks": ["DFT, from structures that the learned potential PET-MAD proposed. Each semilocal functional has its own relaxations, and any other method is a single point on those of r²SCAN+rVV10. A film is a bulk cell, strained from its own composition's stress-free polar phase. The gap counts a defect's level. The nearest checks against measurements follow. The HSE06 gap, against a film of Hf0.5Zr0.5O2: 6% too high on 1 value (mark 10%). This met our marks."], "agreement": {"margin": 0.03, "all methods": {"on_each_pair's_order": {"agree": 4, "disagree": 0, "too_close_to_tell": 2}}}}, {"quantity": "the barrier to uniform reversal across the cation planes, in meV per formula unit"}, {"quantity": "the barrier on the lowest free path found, in meV per formula unit"}, {"quantity": "the polarisation that reverses across the cation planes, in μC/cm²", "methods_and_checks": ["DFT, from structures that the learned potential PET-MAD proposed. Each semilocal functional has its own relaxations, and any other method is a single point on those of r²SCAN+rVV10. A film is a bulk cell, strained from its own composition's stress-free polar phase. The nearest checks against measurements follow, for r²SCAN+rVV10. The polarisation by the tetragonal route, against spontaneous ones inferred from Y-doped HfO2 films: 12% off on 3 values (mark 20%). This met our marks. That polarisation, against √3 times the remanent one of (111) HfO2 films with Ce, Y or Zr: 2.1 times as large on 5 values (mark 20%); the changes are 46% off; 2 of 2 go the right way. This missed our marks. A remanent value counts only the part of a film that is polar and switches."], "agreement": {"all methods": {"on_each_pair's_order": {"agree": 3, "disagree": 0}}}}]}